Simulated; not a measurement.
{"formula": "CuMnHfSe4", "space_group": "Imma", "property": "orbital make-up of the electronic states", "method": {"name": "r²SCAN, with Löwdin's projections of the states", "program": "our DFT code", "known_error": "In our tests on 61 crystals, our DFT code and VASP agreed within 0.05 eV on a centre and 1 point on a share nine times in ten, but another choice of orbitals often changes a share by 10 to 60% of itself, and typically moves a centre by 0.1 eV, or by 0.3 for an early metal's d and 0.7 for a metal's p."}, "notes": ["Our DFT code projects the states on free atoms' orbitals, made orthogonal by Löwdin's method, and our own script averages over energy, so counts and shares are approximate.", "A shell's centre is the mean energy of the middle 80% of its filled states, over all its element's atoms, and its marks are the means around their 10% and 90% points. Its count includes its share of the bonds, so a formally empty shell has one too.", "Energies are from the Fermi level, and states are counted down to −12 eV, or −17 for Hf 5d and Se 4p. A shell may have gaps between its marks, so its centre is a mean and needn't be a level. Weight in a distant band can pull a mark far out, and the centre too.", "Densities of states are of both spins, and are converged to about 5%, except beside narrow peaks and in dips. Those at the Fermi level are averaged over about 0.1 eV, so beside a steep edge they take in its tail.", "The rest of the states lies in shells that aren't named, such as most elements' outer s, or in no orbital, as between the atoms. Most metals' empty p shells aren't projected on, so their neighbours' counts and shares take in part of that weight.", "These states are calculated without spin–orbit coupling, which would split Hf 5d and Se 4p.", "The remaining notes are on the crystal's structure and ground state.", "Without a U, r²SCAN can turn an insulating sulfide or selenide with moments into a metal, as r²SCAN did GaV₄S₈ in our tests, though most such metals had no gap in HSE06 either.", "r²SCAN can give a metal moments that are too large, or that the real one lacks, and can choose the wrong order."], "values": {"filled_shells": {"Cu 3d": {"electrons_per_atom": 9.7, "centre_eV": -2.11, "lower_mark_eV": -3.7, "upper_mark_eV": -1.0}, "Mn 3d": {"electrons_per_atom": 5.3, "centre_eV": -3.42, "lower_mark_eV": -4.6, "upper_mark_eV": -1.6}, "Hf 5d": {"electrons_per_atom": 2.6, "centre_eV": null, "lower_mark_eV": null, "upper_mark_eV": -1.2}, "Se 4p": {"electrons_per_atom": 4.7, "centre_eV": -3.26, "lower_mark_eV": -5.2, "upper_mark_eV": -1.1}}, "states_at_the_fermi_level_per_eV_per_atom": 0.29, "mean_states_per_eV_per_atom_in_ranges_from_the_fermi_level": {"−1.5 to 0 eV": 0.64, "−0.3 to 0 eV": 0.33, "0 to 0.3 eV": 0.29, "0 to 1.5 eV": 0.23}, "shares_at_the_fermi_level_percent": {"Se 4p": 59, "Mn 3d": 17, "Cu 3d": 12, "Hf 5d": 8, "the rest": 4}, "states_at_the_fermi_level_per_eV_per_atom_of_its_element": {"Cu 3d": 0.25, "Mn 3d": 0.35, "Hf 5d": 0.16, "Se 4p": 0.3}}, "structure": {"cell": {"a": 7.581, "b": 7.627, "c": 10.73}, "sites": [["Cu", "4e", 0, 0.25, 0.6181], ["Mn", "4a", 0, 0, 0], ["Hf", "4c", 0.25, 0.25, 0.25], ["Se", "8h", 0, 0.004, 0.2469], ["Se", "8i", 0.236, 0.25, 0.0023]], "relaxed_in": "r²SCAN", "starting_structure": "a calculated one, made by putting other elements into a structure from the Materials Project or the Crystallography Open Database and relaxing it with the learned potential PET-OMat"}, "ground_state": {"method": "r²SCAN", "program": "our DFT code", "energy_above_hull_meV_per_atom": 22, "magnetic_order": "ferromagnetic"}, "notes_on_the_results": {"notes": ["Part of Hf 5d lies far down, among the s bands, which pull its lower mark down to −11.3 eV, and can pull its centre too, which comes out at −3.97 eV, so neither is given as a value.", "Within 1.5 eV of the Fermi level the density of states, per eV and atom and averaged over about 0.1 eV, is highest (1.31) at the lower end of that range. Within 1.5 eV of the Fermi level it is lowest (0.062) at +0.65 eV."]}, "run_times": {"this_property": ["Our DFT code, r²SCAN single point with density of states (14 atoms, 6×6×6 k-mesh, 11×11×11 k-mesh for the density of states, spin-polarised): 2.5 min on 16 vCPUs (AMD EPYC)."]}}